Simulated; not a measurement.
{"formula": "SrAu2Al2", "space_group": "P4/nmm", "property": "relaxed structure and formation energy", "method": {"name": "r²SCAN", "program": "our DFT code", "known_error": "On alloys and other crystals with few anions or none in our tests, it missed measured formation enthalpies by 0.05 eV per atom and volumes by 1.5% on average."}, "notes": ["A learned potential took the relaxation's first steps, and DFT finished it. No distortion of lower symmetry was looked for, except any that an order of spins or orbitals brings, so the crystal may be unstable against one.", "The values with spin–orbit coupling rest on a further run, with no atom moved. All the others leave it out. In our tests on six compounds, our DFT code and VASP differed by 0.01 eV per atom on average in the coupling's effect on the formation energy.", "The hull is built from a list of measured and predicted phases of these elements, in the same method. Most of those were relaxed by a learned potential and then loosely by DFT, which in a few left the potential's cell as it was.", "In our tests the cohesive energies of 22 transition metals missed by 0.4 eV per atom on average, and a compound carries its elements' errors in proportion.", "The states at the Fermi level are averaged over about 0.1 eV.", "A label such as Au1 counts that element's sites, in the structure's order.", "The formation energy is relative to fcc Sr (ferromagnetic in r²SCAN, unlike the real metal; the moments lower it by about 8 meV per atom), fcc Au and fcc Al.", "A real form can lie above another if it is made at high pressure or temperature. DFT can also misrank two forms, as r²SCAN puts rutile above anatase, and hcp Co above bcc."], "structure": {"origin_choice": 2, "cell": {"a": 4.495, "c": 10.506}, "sites": [["Sr", "2c", 0.25, 0.25, 0.2491], ["Au", "2a", 0.75, 0.25, 0], ["Au", "2c", 0.25, 0.25, 0.6287], ["Al", "2b", 0.75, 0.25, 0.5], ["Al", "2c", 0.25, 0.25, 0.875]], "relaxed_in": "r²SCAN", "before_relaxation": {"source": "a calculated one from the Materials Project", "space_group": "P4/nmm", "origin_choice": 2, "cell": {"a": 4.488, "c": 10.539}, "sites": [["Sr", "2c", 0.25, 0.25, 0.2488], ["Au", "2a", 0.75, 0.25, 0], ["Au", "2c", 0.25, 0.25, 0.6289], ["Al", "2b", 0.75, 0.25, 0.5], ["Al", "2c", 0.25, 0.25, 0.8757]]}}, "values": {"formation_energy_eV_per_atom": -0.693, "energy_above_hull_meV_per_atom": 8, "cohesive_energy_eV_per_atom": 3.86, "band_gap_eV": 0.0, "states_at_fermi_level_per_eV_per_atom": 0.45, "unenhanced_sommerfeld_coefficient_mJ_per_K2_per_mol_of_atoms": 1.05, "density_g_per_cm3": 8.38, "volume_Å3_per_atom": 21.22, "magnetic_order": "none", "formation_energy_with_spin_orbit_eV_per_atom": -0.72, "band_gap_with_spin_orbit_eV": 0.0, "states_at_fermi_level_with_spin_orbit_per_eV_per_atom": 0.45, "dimensions_of_bonding": 3, "is_polar": false, "nearest_neighbours_Å": {"Au–Al": 2.59, "Sr–Au": 3.43}, "neighbours": {"Sr": "8 Au (4 at 3.43 and 4 at 3.45 Å) and 8 Al (4 at 3.44 and 4 at 3.46 Å)", "Au1": "4 Al at 2.60 Å, 4 Au at 3.18 Å and 4 Sr at 3.45 Å [distorted cuboctahedron]", "Au2": "5 Al (1 at 2.59 and 4 at 2.62 Å) and 4 Sr at 3.43 Å", "Al1": "4 Au at 2.62 Å, 4 Al at 3.18 Å and 4 Sr at 3.46 Å", "Al2": "5 Au (1 at 2.59 and 4 at 2.60 Å) and 4 Sr at 3.44 Å"}, "lowest_mixture_of_other_formulas": [{"formula": "Sr4Au9Al13", "space_group": "P-6m2", "share_of_atoms": 0.547, "formation_energy_eV_per_atom": -0.638, "structure_is_by_analogy": true}, {"formula": "SrAu2Al", "space_group": "Pnma", "share_of_atoms": 0.337, "formation_energy_eV_per_atom": -0.754, "structure_is_by_analogy": true}, {"formula": "Sr3Au4Al4", "space_group": "I-43m", "share_of_atoms": 0.116, "formation_energy_eV_per_atom": -0.688, "structure_is_from": "Alexandria"}], "energy_above_that_mixture_meV_per_atom": -10}, "notes_on_the_results": {"notes": ["The crystal lies 8 meV per atom above another structure of this formula, one from OQMD in space group I4/mmm. That structure has a formation energy of −0.701 eV per atom and 21.6 Å³ per atom, and is listed with 5 atoms in its primitive cell. On its own mesh of k-points, that structure's gap is zero in r²SCAN.", "The relaxed crystal is itself among the listed phases, one from the Materials Project, and the Materials Project or the COD lists a sample in its space group.", "No lower state came from starting with parallel spins."]}, "run_times": {"relaxation_and_ground_state": ["Our DFT code, r²SCAN single point, 5 runs (10 atoms): from 4 s (144 k-points, light settings) to 19 s (144 k-points, spin-polarised, light settings) on 4 vCPUs (AMD EPYC), summing to 53 s.", "Our DFT code, r²SCAN relaxation (10 atoms, 192 k-points, 6 steps): 41 s on 16 vCPUs (Intel Xeon).", "Our DFT code, r²SCAN single point with band energies (10 atoms, 216 k-points, bands at 121 k-points): 11 s on 16 vCPUs (AMD EPYC).", "Our DFT code, r²SCAN single point with density of states (10 atoms, 147 k-points, 1,176-point k-mesh for the density of states): 8 s on 16 vCPUs (Intel Xeon).", "Our DFT code, r²SCAN+SOC single point with density of states (10 atoms, 147 k-points, 1,176-point k-mesh for the density of states): 1.8 min on 16 vCPUs (Intel Xeon).", "Together these used 48 vCPU-minutes."]}}